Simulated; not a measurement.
{"formula": "TiCoRuGa", "space_group": "F-43m", "property": "plasma frequency and Fermi velocity", "method": {"name": "r²SCAN", "program": "The DFT code and BoltzTraP2 26.3.1", "known_error": "In our tests on 28 metals, its plasma frequencies missed the measured ones by 13% in the median and were mostly too high, most of all in the magnets Fe and FeSn, at 1.7 and 2.6 times the measured."}, "notes": ["BoltzTraP2 interpolated the bands from 816 irreducible k-points. The sums over the Fermi surface are at 300 K, without spin–orbit coupling. The plasma frequency is Drude's, unscreened. All electrons are taken to have one mean free path λ, which isn't calculated. Correlations that make electrons heavier are left out."], "caution": "Some of these results are doubtful; see the notes after them.", "values": {"plasma_frequency_eV": 0.93, "rms_fermi_velocity_1e5_m_per_s": 2.58, "resistivity_times_mean_free_path_1e-16_ohm_m2": 165}, "structure": {"cell": {"a": 5.921}, "sites": [["Ti", "4a", 0, 0, 0], ["Co", "4c", 0.25, 0.25, 0.25], ["Ru", "4d", 0.75, 0.75, 0.75], ["Ga", "4b", 0.5, 0.5, 0.5]], "relaxed_in": "r²SCAN", "starting_structure": "a calculated one, made by putting other elements into a structure from the Materials Project or the Crystallography Open Database and relaxing it with the learned potential PET-OMat"}, "ground_state": {"method": "r²SCAN", "program": "dft", "energy_above_hull_meV_per_atom": 0, "magnetic_order": "none"}, "notes_on_the_results": {"notes": ["On their own k-mesh, these sums have 0.065 states per eV and atom at the Fermi level.", "In this method it has few carriers, whose number rests on a slight overlap of the bands, so these figures are only rough.", "The remaining notes are on the crystal's structure and ground state.", "The ground state's bands, in r²SCAN, touch or overlap only slightly, and that functional can close a real gap."]}, "run_times": {"this_property": ["r²SCAN single point with band energies, 7 runs (4 atoms, 1,024 k-points): from 9 s (bands at 145 k-points) to 24 s (bands at 320 k-points) on 4 vCPUs (AMD EPYC), summing to 1.9 min.", "BoltzTraP2, band interpolation and Boltzmann transport, 4 runs (4 atoms, 5 bands): from 4 s (56 irreducible k-points) to 12 s (816 irreducible k-points) on 4 vCPUs (Intel Xeon), summing to 26 s.", "Together these used 9.4 vCPU-minutes."]}}